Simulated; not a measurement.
{"formula": "Ba2AuN", "space_group": "R-3m", "property": "infrared spectrum", "method": {"name": "r²SCAN+rVV10, from the harmonic vibrations at Γ and the Born charges, with the response to a field in r²SCAN", "program": "dft", "known_error": "In our tests of r²SCAN on 200 measured infrared and Raman lines of 41 crystals, half of the frequencies were within 1.6% and nine in ten within 7%, soft ones worst, but no intensity was compared with a measurement."}, "notes": ["By symmetry, the optical modes are A1g + Eg, seen in Raman spectra alone; and 2A2u + 2Eu, seen in infrared spectra alone.", "Only a few kinds of bond are examined in naming a mode's motion, so it may also stretch others.", "The lines are at their harmonic, transverse frequencies. Stability away from Γ wasn't calculated. Intensities are areas, averaged over directions and for a mole of the formula as it's written. A relative one has the largest as 100, and is null where symmetry forbids the line. Brackets give the direction of the field that is absorbed. Only the main shares of the kinetic energy are given.", "The values leave out spin–orbit coupling."], "caution": "The crystal's structure or ground state is in some doubt; see the notes after the results.", "structure": {"cell": {"a": 4.027, "c": 23.524}, "sites": [["Ba", "6c", 0, 0, 0.23], ["Au", "3a", 0, 0, 0], ["N", "3b", 0, 0, 0.5]], "relaxed_in": "r²SCAN+rVV10", "starting_structure": "a calculated one from the Alexandria database"}, "values": {"infrared_active_lines": 4, "strongest_line_cm-1": 168, "its_intensity_km_per_mol": 2972, "total_intensity_km_per_mol": 3945, "highest_polar_longitudinal_frequency_cm-1": 395, "lines": [{"frequency_cm-1": 56, "symmetry": "Eu (⊥ c)", "relative_intensity": 0, "raman_active": false, "kinetic_energy": "Au 59%, Ba 39%"}, {"frequency_cm-1": 71, "symmetry": "Eg", "relative_intensity": null, "raman_active": true, "kinetic_energy": "Ba 100%"}, {"frequency_cm-1": 82, "symmetry": "A2u (∥ c)", "relative_intensity": 1, "raman_active": false, "kinetic_energy": "Au 59%, Ba 40%"}, {"frequency_cm-1": 146, "symmetry": "A1g", "relative_intensity": null, "raman_active": true, "kinetic_energy": "Ba 100%"}, {"frequency_cm-1": 168, "symmetry": "Eu (⊥ c)", "relative_intensity": 100, "raman_active": false, "kinetic_energy": "N 96%", "motion": "stretches Ba–N"}, {"frequency_cm-1": 344, "symmetry": "A2u (∥ c)", "relative_intensity": 31, "raman_active": false, "kinetic_energy": "N 97%", "motion": "stretches Ba–N"}]}, "ground_state": {"method": "r²SCAN+rVV10", "program": "dft", "energy_above_hull_meV_per_atom": 39, "magnetic_order": "none"}, "notes_on_the_results": {"notes": ["The Born charges, as means over directions and each element's atoms, are 2.56 for Ba, −0.96 for Au and −4.16 for N.", "The remaining notes are on the crystal's structure and ground state.", "At its size, the gap in r²SCAN+rVV10 is typically 20 to 40% too narrow, by our tests, and can be under half the real one."]}, "run_times": {"this_property": ["r²SCAN+rVV10 finite-difference Γ-point phonons with their ground state (4 atoms, 392 k-points): 23 s on 16 vCPUs (AMD EPYC).", "r²SCAN DFPT permittivity and Born charges with their ground state (4 atoms, 392 k-points, 2,646-point k-mesh for the density and further k-points of its own for the field's response): 24 s on 16 vCPUs (AMD EPYC).", "Together these used 13 vCPU-minutes."]}}